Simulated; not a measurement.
{"material": "amorphous SiO₂/largely crystalline HfO₂ with an oxide layer of 75% Lu and 25% V", "family": "dipole layers between amorphous silica and largely crystalline hafnia", "design": {"dopant": "Lu", "codopant": "V", "share": 25}, "added_cations_1e14_per_cm2": {"Lu": 5.44, "V": 1.81}, "method": "Learned potentials made this structure. NEP89 quenched the two films, and PET-MAD relaxed them, and then, with every mass set to 25 u, melted the middle of the stack at 5000 K, held it at 3200 K for 4.5 ps, cooled it to 1400 K in 9 ps and then to 100 K, and relaxed it. r²SCAN at 500 eV (PAW, Γ point, dipole correction) then relaxed it for up to 12 steps, towards 0.12 eV/Å. Atoms tagged 0 stayed where the potentials put them, and those tagged 2 moved as one body. The undoped stacks' and crystalline oxides' values were calculated beforehand in the DFT code, with the same PAW files. A threshold shift is the vacuum step of a blank, which is the same stack with a layer of HfO₂, less this stack's.", "check_against_measurements": "This method missed its check: for six elements, differences between mean shifts were 0.32 V off, where 0.25 was allowed and predicting no change gives 0.44. That supports a large change's direction, and not its size. The other quantities are unchecked. No measured shift was compared for Lu. No measured shift was compared for V.", "limits": "There is no silicon channel, gate metal or fixed charge, and the layer was put at the interface by hand. The potentials have no explicit long-range electrostatics. PET-MAD's energies favour large dipoles more than r²SCAN's do, so it probably exaggerates differences between layers. The slab's free faces can set its gap. The melt's height is fixed by an assumed volume for each oxide, which the added thickness mostly repeats.", "note": "This is one small glass. Its step scatters from glass to glass by 0.6 to 1.2 V, depending on the layer, so only the mean of many is a prediction. A state's shares are as the DFT code divides it among the atoms, and another division would give other shares.", "zero_of_the_shifts": "The blank only adds HfO₂ to HfO₂, which should shift nothing, yet its vacuum step lies 0.26 ± 0.05 V from that of the stack with no layer, for an unknown cause. So the zero of these shifts is unsure by about that much, and those from the blank were mostly more negative than the measured ones. This layer's mean shift is negative from the blank and positive from the stack with no layer, so the calculation doesn't show which way it moves a threshold.", "threshold_shift_of_all_cells_V": {"mean": -0.107, "standard_error": 0.081, "cells": 127, "mean_from_the_stack_with_no_layer": 0.166}, "r2SCAN": {"vacuum_step_hafnia_less_silica_eV": -2.481, "slab_gap_eV": 2.53, "highest_filled_state_shares": {"O": 0.88, "Si": 0.03, "Hf": 0.0, "V": 0.01, "Lu": 0.09}, "lowest_empty_state_shares": {"O": 0.27, "Si": 0.0, "Hf": 0.05, "V": 0.67, "Lu": 0.01}, "threshold_shift_V": 1.019, "largest_force_left_eV_per_angstrom": 0.105, "dopants": {"Lu": {"effective_coordination_number": 4.89, "oxygen_bond_angstrom": 2.189, "share_of_its_oxygens_on_Si": 0.55, "share_of_its_oxygens_on_Hf": 0.32}, "V": {"effective_coordination_number": 3.33, "oxygen_bond_angstrom": 1.696, "share_of_its_oxygens_on_Si": 0.25, "share_of_its_oxygens_on_Hf": 0.38}}, "Si_O_Si_bridges": 42, "oxygens_on_one_Si": 12, "O_O_bonds": 0}, "structure_from_the_learned_potentials": {"cell_angstrom": [10.5, 10.5, 29.0], "elements": "O Si O O O O O O O O O O O Si Si Si O O Si Si O O O O Si Si O Si Si O Si O Si O O O O Si O Si Si O O O Si O O O O O Si O O O O O O O Si O Si O Si O O Si Si Si Si O O O Hf O O Hf Hf O O O O O O O O O O O O Hf O O O Hf O Hf O O O O O O Hf O Hf O O Hf Hf Hf O O Hf O O O Hf Hf O O O O Hf O Hf Hf O Hf O Hf O Hf O O Hf Hf O O O Hf O O O Hf V Lu O O O O O Lu O V Lu O Lu Lu O O O O O Lu O O", "tags": "0110011100010000110011011111000110010011100000101001011000011110001100111112112222211121222111121121222111221121222211221121212211222112221112121111111111111111111111", "positions_angstrom": [[9.02, 7.674, 5.909], [4.901, 9.339, 13.68], [2.945, 5.446, 15.046], [6.569, 7.898, 8.518], [5.704, 0.952, 7.56], [2.434, 7.854, 11.082], [6.58, 6.552, 12.59], [2.745, 1.603, 9.615], [7.184, 9.766, 5.971], [5.627, 4.313, 5.343], [6.888, 3.154, 7.227], [2.284, 0.329, 11.856], [9.786, 10.264, 5.868], [10.114, 6.482, 6.247], [3.222, 9.884, 6.189], [6.782, 3.162, 5.599], [4.605, 0.173, 14.507], [9.895, 4.396, 14.963], [4.653, 4.762, 6.608], [9.652, 3.538, 5.883], [5.54, 6.088, 10.148], [0.232, 7.185, 10.083], [3.261, 10.345, 7.741], [5.652, 2.628, 9.607], [5.654, 5.599, 11.692], [1.778, 6.892, 9.762], [1.697, 9.634, 9.648], [9.793, 7.906, 11.208], [9.175, 4.836, 8.505], [6.327, 1.685, 5.108], [5.993, 0.391, 6.036], [6.925, 10.109, 9.965], [1.716, 9.426, 11.227], [0.166, 2.249, 5.742], [3.303, 5.57, 6.184], [0.613, 5.171, 12.391], [5.41, 5.811, 7.574], [2.508, 6.942, 6.601], [6.52, 1.465, 11.786], [5.566, 2.618, 11.225], [7.67, 8.895, 9.2], [2.224, 7.022, 8.193], [3.272, 8.268, 6.108], [9.987, 6.098, 7.839], [8.67, 9.215, 6.399], [1.891, 0.118, 5.567], [8.455, 8.094, 10.351], [4.352, 3.371, 7.445], [7.95, 9.8, 12.42], [10.084, 5.055, 5.436], [0.534, 0.724, 6.271], [10.005, 4.4, 9.895], [1.067, 7.062, 5.889], [3.798, 8.135, 13.624], [6.102, 4.039, 11.706], [8.748, 9.251, 8.021], [8.274, 3.358, 5.027], [9.363, 3.619, 7.466], [5.638, 2.512, 8.033], [4.019, 2.386, 11.73], [6.724, 10.358, 11.591], [4.24, 5.618, 12.514], [0.784, 4.422, 10.943], [4.597, 10.316, 5.468], [0.81, 0.624, 7.9], [6.348, 6.304, 8.774], [2.597, 1.843, 11.218], [2.102, 6.667, 15.818], [2.168, 0.381, 8.79], [7.698, 5.417, 8.769], [5.331, 9.672, 12.125], [2.008, 5.347, 10.259], [7.118, 7.407, 18.75], [8.985, 3.355, 18.302], [7.129, 8.804, 20.341], [1.918, 0.718, 23.54], [1.93, 10.196, 19.835], [6.01, 5.093, 15.605], [3.667, 7.116, 23.972], [3.667, 9.924, 23.912], [7.166, 9.925, 23.92], [7.169, 1.867, 23.971], [3.668, 4.674, 23.918], [5.385, 1.028, 18.096], [7.173, 3.579, 20.214], [5.393, 3.62, 18.412], [8.908, 4.721, 21.964], [0.149, 6.091, 19.647], [8.916, 7.442, 22.156], [8.917, 0.72, 23.542], [5.416, 9.969, 21.959], [2.043, 8.66, 18.491], [6.141, 8.558, 14.498], [5.457, 10.223, 19.849], [2.032, 1.071, 18.297], [1.918, 5.968, 23.545], [5.555, 8.807, 18.332], [0.147, 3.576, 20.279], [8.907, 9.969, 21.958], [1.396, 2.938, 11.314], [7.166, 4.676, 23.926], [5.417, 4.72, 21.963], [5.419, 0.719, 23.544], [3.869, 2.692, 16.562], [5.399, 4.934, 19.896], [3.768, 8.829, 20.303], [3.667, 1.864, 23.97], [0.168, 3.305, 22.444], [0.349, 2.303, 18.394], [1.797, 4.888, 19.902], [1.915, 4.716, 21.962], [8.49, 0.564, 17.964], [3.67, 8.554, 22.441], [1.918, 2.19, 22.153], [5.418, 7.441, 22.159], [1.915, 9.965, 21.957], [0.23, 7.736, 18.329], [8.877, 4.852, 19.753], [0.165, 9.924, 23.91], [0.168, 7.116, 23.97], [1.3, 7.348, 14.622], [7.182, 0.844, 20.034], [0.168, 8.553, 22.44], [1.937, 3.656, 18.321], [7.168, 3.31, 22.447], [8.868, 10.075, 19.828], [7.169, 7.118, 23.973], [3.668, 3.305, 22.444], [0.042, 0.836, 19.775], [7.159, 2.259, 18.47], [0.169, 1.865, 23.969], [8.916, 5.971, 23.548], [5.42, 2.192, 22.158], [7.091, 2.586, 16.476], [3.866, 7.695, 18.516], [5.419, 5.97, 23.548], [8.918, 2.193, 22.156], [0.166, 4.675, 23.915], [0.18, 8.854, 20.251], [3.662, 2.275, 18.602], [3.649, 3.59, 20.311], [1.918, 7.439, 22.155], [10.429, 1.605, 16.521], [7.167, 8.559, 22.444], [9.542, 0.121, 16.55], [4.326, 4.789, 16.647], [8.698, 10.12, 15.217], [8.362, 5.897, 17.985], [1.122, 6.412, 17.108], [7.159, 6.092, 20.238], [0.214, 9.183, 11.739], [5.363, 1.438, 15.912], [3.498, 7.207, 16.598], [9.504, 5.376, 13.618], [8.097, 4.668, 16.148], [5.446, 6.239, 18.255], [8.193, 8.393, 13.917], [5.325, 6.594, 14.248], [3.425, 6.072, 19.663], [0.084, 9.374, 16.971], [8.522, 4.448, 12.804], [8.814, 8.47, 18.499], [3.735, 0.828, 20.092], [2.374, 6.507, 12.974], [9.475, 7.167, 12.588], [8.394, 6.375, 14.78]]}, "structure_after_r2SCAN": {"cell_angstrom": [10.5, 10.5, 29.0], "elements": "O Si O O O O O O O O O O O Si Si Si O O Si Si O O O O Si Si O Si Si O Si O Si O O O O Si O Si Si O O O Si O O O O O Si O O O O O O O Si O Si O Si O O Si Si Si Si O O O Hf O O Hf Hf O O O O O O O O O O O O Hf O O O Hf O Hf O O O O O O Hf O Hf O O Hf Hf Hf O O Hf O O O Hf Hf O O O O Hf O Hf Hf O Hf O Hf O Hf O O Hf Hf O O O Hf O O O Hf V Lu O O O O O Lu O V Lu O Lu Lu O O O O O Lu O O", "tags": "0110011100010000110011011111000110010011100000101001011000011110001100111112112222211121222111121121222111221121222211221121212211222112221112121111111111111111111111", "positions_angstrom": [[9.02, 7.674, 5.909], [5.059, 9.314, 13.783], [2.626, 5.39, 15.123], [6.569, 7.898, 8.518], [5.704, 0.952, 7.56], [2.464, 7.859, 11.115], [6.756, 6.493, 12.274], [2.731, 1.603, 9.626], [7.184, 9.766, 5.971], [5.627, 4.313, 5.343], [6.888, 3.154, 7.227], [2.285, 0.324, 11.87], [9.786, 10.264, 5.868], [10.114, 6.482, 6.247], [3.222, 9.884, 6.189], [6.782, 3.162, 5.599], [4.679, 0.119, 14.629], [9.853, 4.609, 14.99], [4.653, 4.762, 6.608], [9.652, 3.538, 5.883], [5.434, 6.007, 10.071], [0.271, 7.17, 10.102], [3.261, 10.345, 7.741], [5.635, 2.565, 9.606], [5.68, 5.538, 11.598], [1.819, 6.885, 9.775], [1.712, 9.628, 9.651], [9.818, 7.898, 11.196], [9.175, 4.836, 8.505], [6.327, 1.685, 5.108], [5.993, 0.391, 6.036], [6.929, 10.076, 9.99], [1.73, 9.422, 11.227], [0.166, 2.249, 5.742], [3.303, 5.57, 6.184], [0.618, 5.202, 12.398], [5.41, 5.811, 7.574], [2.508, 6.942, 6.601], [6.536, 1.438, 11.801], [5.569, 2.567, 11.213], [7.682, 8.881, 9.199], [2.224, 7.022, 8.193], [3.272, 8.268, 6.108], [9.987, 6.098, 7.839], [8.67, 9.215, 6.399], [1.891, 0.118, 5.567], [8.49, 8.082, 10.334], [4.352, 3.371, 7.445], [8.028, 9.819, 12.415], [10.084, 5.055, 5.436], [0.534, 0.724, 6.271], [10.022, 4.414, 9.902], [1.067, 7.062, 5.889], [4.077, 8.014, 13.792], [6.125, 3.983, 11.668], [8.748, 9.251, 8.021], [8.274, 3.358, 5.027], [9.363, 3.619, 7.466], [5.638, 2.512, 8.033], [4.025, 2.358, 11.74], [6.763, 10.336, 11.608], [4.385, 5.606, 12.591], [0.8, 4.436, 10.952], [4.597, 10.316, 5.468], [0.81, 0.624, 7.9], [6.348, 6.304, 8.774], [2.591, 1.838, 11.226], [1.858, 6.679, 15.828], [2.168, 0.381, 8.79], [7.698, 5.417, 8.769], [5.397, 9.658, 12.21], [2.04, 5.34, 10.274], [6.999, 7.507, 18.792], [8.904, 3.471, 18.393], [7.025, 8.91, 20.384], [1.818, 0.834, 23.589], [1.825, 10.288, 19.879], [5.926, 5.083, 15.617], [3.567, 7.233, 24.02], [3.567, 10.04, 23.961], [7.066, 10.042, 23.969], [7.069, 1.983, 24.019], [3.568, 4.79, 23.966], [5.318, 1.128, 18.14], [7.08, 3.698, 20.272], [5.301, 3.712, 18.465], [8.808, 4.837, 22.013], [0.072, 6.199, 19.654], [8.816, 7.558, 22.205], [8.817, 0.836, 23.591], [5.316, 10.085, 22.007], [1.925, 8.727, 18.552], [6.421, 8.654, 14.491], [5.36, 10.323, 19.882], [1.928, 1.189, 18.38], [1.818, 6.085, 23.593], [5.425, 8.897, 18.372], [0.075, 3.7, 20.346], [8.806, 10.086, 22.007], [1.404, 2.949, 11.34], [7.065, 4.792, 23.974], [5.316, 4.836, 22.012], [5.319, 0.835, 23.593], [3.786, 2.764, 16.604], [5.296, 5.032, 19.935], [3.657, 8.934, 20.354], [3.567, 1.981, 24.019], [0.068, 3.421, 22.493], [0.28, 2.449, 18.51], [1.718, 5.013, 19.967], [1.815, 4.832, 22.011], [8.408, 0.697, 18.013], [3.569, 8.67, 22.49], [1.818, 2.306, 22.201], [5.318, 7.558, 22.208], [1.815, 10.081, 22.006], [0.09, 7.863, 18.347], [8.776, 4.981, 19.795], [0.065, 10.04, 23.959], [0.068, 7.233, 24.019], [1.342, 7.519, 14.577], [7.084, 0.952, 20.088], [0.068, 8.67, 22.489], [1.868, 3.799, 18.376], [7.068, 3.426, 22.496], [8.771, 10.19, 19.869], [7.069, 7.234, 24.021], [3.568, 3.422, 22.493], [-0.062, 0.952, 19.854], [7.072, 2.382, 18.534], [0.069, 1.981, 24.018], [8.816, 6.087, 23.596], [5.32, 2.308, 22.207], [7.063, 2.686, 16.544], [3.749, 7.764, 18.583], [5.318, 6.086, 23.597], [8.818, 2.31, 22.205], [0.066, 4.791, 23.964], [0.061, 8.968, 20.309], [3.58, 2.378, 18.632], [3.556, 3.688, 20.363], [1.817, 7.555, 22.203], [10.372, 1.85, 16.616], [7.067, 8.675, 22.493], [9.502, 0.37, 16.611], [4.17, 4.899, 16.592], [8.747, 10.429, 15.207], [8.223, 5.985, 18.023], [0.696, 6.578, 16.976], [7.061, 6.211, 20.292], [0.222, 9.183, 11.734], [5.326, 1.545, 15.946], [3.194, 7.058, 16.8], [9.473, 5.413, 13.53], [8.044, 4.757, 16.157], [5.329, 6.332, 18.304], [8.495, 8.607, 13.993], [5.876, 6.598, 14.122], [3.35, 6.193, 19.804], [-0.006, 9.606, 17.099], [8.564, 4.385, 12.765], [8.688, 8.581, 18.528], [3.651, 0.926, 20.124], [2.54, 6.513, 13.066], [9.498, 7.19, 12.603], [8.158, 6.446, 14.686]]}, "run_times": ["melt and quench of 2 cells with the learned potential PET-MAD, 64 runs (166 atoms): 2,154 to 5,784 s each on 4 vCPUs (AMD EPYC, Intel Xeon).", "r²SCAN relaxation, 128 runs (166 atoms): 105 to 1,331 s each on 16 vCPUs (AMD EPYC, Intel Xeon).", "HSE06 single point, 4 runs (166 atoms): 448 to 877 s each on 16 vCPUs (AMD EPYC, Intel Xeon)."]}